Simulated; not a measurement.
{"formula": "Sc2O(TeO3)2", "space_group": "C2/c", "property": "elastic stiffness", "method": {"name": "r²SCAN, from the stresses under small strains with the atoms relaxed, at 0 K", "program": "dft", "known_error": "In our tests of r²SCAN on semiconductors and insulators without moments, the bulk modulus was typically 6% from the measured one (167 crystals), and the shear modulus 4%, mostly too high (57)."}, "notes": ["The values leave out spin–orbit coupling.", "The remaining notes are on the crystal's structure and ground state.", "The gap in r²SCAN is typically 20 to 30% too narrow, by our tests."], "caution": "Some of these results are doubtful; see the notes after them.", "structure": {"cell": {"a": 9.273, "b": 8.039, "c": 9.933, "beta": 115.13}, "sites": [["Sc", "8f", 0.131, 0.0734, 0.4396], ["Te", "8f", 0.2154, 0.2549, 0.8009], ["O", "4e", 0, 0.9455, 0.25], ["O", "8f", 0.0992, 0.118, 0.0732], ["O", "8f", 0.1942, 0.4296, 0.0786], ["O", "8f", 0.2209, 0.2846, 0.3563]], "relaxed_in": "r²SCAN", "starting_structure": "a calculated one from the Alexandria database"}, "values": {"bulk_modulus_GPa": null, "shear_modulus_GPa": null, "young_modulus_GPa": null, "poisson_ratio": null, "elastically_stable": null, "elastic_constants_GPa": null, "density_g_per_cm3": 4.53}, "ground_state": {"method": "r²SCAN", "program": "dft", "energy_above_hull_meV_per_atom": 80, "magnetic_order": "none"}, "notes_on_the_results": {"notes": ["A strain of about 1% moves atoms by up to 0.20 Å, too far for the stresses to be taken as linear in it, so there are no reliable elastic constants. The crystal is very soft along that motion, or unstable. Atoms of the site O1, counting that element's sites in the structure's order, move furthest, one of them roughly along a, under the strain ε₅ = −1.5%, ε₆ = +1.5% (x along a and y in the plane of a and b).", "A linear fit to the stresses all the same gives, in GPa, C₁₁ = 84.2, C₁₂ = 53.5, C₁₃ = 42.8, C₂₂ = 105, C₂₃ = 43.1, C₃₃ = 151, C₄₄ = 42.4, C₅₅ = 38.1, C₆₆ = −23.4, C₁₅ = −3.7, C₂₅ = 12.1, C₃₅ = −15.4, C₄₆ = 16.8 (atoms relaxed under strains of about 1%, x along a and y in the plane of a and b). By those the crystal would be mechanically unstable, but such a fit can't show that it is. These numbers may be far off, and don't count as results."]}, "run_times": {"this_property": ["r²SCAN relaxation in a fixed cell for the elastic constants, 8 runs (22 atoms, 75 k-points): from 16 s (7 steps) to 87 s (9 steps) on 16 vCPUs, summing to 5.2 min."]}}